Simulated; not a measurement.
{"formula": "Rb2Ni3InF12", "space_group": "R-3m", "property": "plasma frequency and Fermi velocity", "method": {"name": "r²SCAN+U (U = 2.4 eV on Ni)", "program": "The DFT code and BoltzTraP2 26.3.1", "known_error": "In our tests on 28 metals, its plasma frequencies missed the measured ones by 13% in the median and were mostly too high, most of all in the magnets Fe and FeSn, at 1.7 and 2.6 times the measured."}, "notes": ["BoltzTraP2 interpolated the bands from 13131 irreducible k-points. The sums over the Fermi surface are at 300 K, without spin–orbit coupling. The plasma frequency is Drude's, unscreened. All electrons are taken to have one mean free path λ, which isn't calculated. Correlations that make electrons heavier are left out.", "These figures depend on the U, and this method can leave a real Mott insulator metallic.", "These are the figures of the magnetic order that is given, and can change much with that order.", "The remaining notes are on the crystal's structure and ground state.", "r²SCAN+U can choose the wrong magnetic order, or give one to a crystal that really has none."], "caution": "Some of these results are doubtful; see the notes after them.", "structure": {"cell": {"a": 7.188, "c": 18.391}, "sites": [["Rb", "6c", 0, 0, 0.3868], ["Ni", "9d", 0.5, 0, 0.5], ["In", "3a", 0, 0, 0], ["F", "18h", 0.1305, 0.8695, 0.1814], ["F", "18h", 0.1424, 0.8576, 0.9412]], "relaxed_in": "r²SCAN+U (U = 2.4 eV on Ni)", "starting_structure": "a calculated one from the Alexandria database"}, "values": {"plasma_frequency_eV": 0.33, "rms_fermi_velocity_1e5_m_per_s": 2.14, "resistivity_times_mean_free_path_1e-16_ohm_m2": 978, "lowest_plasma_frequency_eV": 0.04, "highest_plasma_frequency_eV": 0.4, "resistivity_times_mean_free_path_along_best_axis_1e-16_ohm_m2": 657, "resistivity_times_mean_free_path_along_worst_axis_1e-16_ohm_m2": null, "spin_polarisation_of_current_percent": 100}, "ground_state": {"method": "r²SCAN+U", "program": "dft", "energy_above_hull_meV_per_atom": 18, "magnetic_order": "ferromagnetic", "kind_of_order_is_decided_in_this_method": false}, "notes_on_the_results": {"notes": ["The plasma frequency is 0.40 eV in the ab plane and 0.04 along c, with a root mean square of 0.33.", "The resistivity times λ is 657 × 10⁻¹⁶ Ω m² in the ab plane and 43000 along c, with a harmonic mean of 978. A product of over 999 isn't given as a value, since it is only rough, and the k-mesh's noise can make it far too low.", "The mean plasma frequency is 0.33 eV for the majority spin and 0.00 eV for the minority spin, which add in squares. In these sums the two spins have 0.01 and 0.00 states per eV and atom. With one relaxation time, the current's spin polarisation is 100%, in favour of the majority spin.", "A plasma frequency under 0.2 eV may be mostly the k-mesh's noise.", "In this method it has few carriers, whose number rests on a slight overlap of the bands, so these figures are only rough.", "The remaining notes are on the crystal's structure and ground state.", "The magnetic order is undecided, since the lowest states are too close to rank with confidence.", "The crystal comes out as a metal with its U, which suits insulators: a U favours moments, and an order of charges or orbitals that would open a gap can be missed."]}, "run_times": {"this_property": ["r²SCAN+U single point with band energies, 52 runs (18 atoms, 162 k-points, spin-polarised): from 9 s (bands at 40 k-points) to 3.5 min (bands at 486 k-points) on 16 vCPUs, summing to 74 min.", "BoltzTraP2, band interpolation and Boltzmann transport, 5 runs (18 atoms, 3 bands): from 3 s (40 irreducible k-points) to 17 s (1,652 irreducible k-points) on 4 vCPUs (AMD EPYC), summing to 31 s.", "BoltzTraP2, band interpolation and Boltzmann transport, 2 runs (18 atoms, 3 bands): 74 s (4,579 irreducible k-points) and 12 min (13,131 irreducible k-points) on 32 vCPUs (AMD EPYC).", "Together these used 27 vCPU-hours."]}}